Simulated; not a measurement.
{"material": "amorphous Al₀.₇Si₀.₃O₁.₆₅ on monolayer WS₂", "family": "amorphous insulators on monolayer channels", "design": {"channel": "WS2", "host": "Al", "guest": "Si", "share": 0.3, "nitrogen": 0}, "what": "band alignment of amorphous Al₀.₇Si₀.₃O₁.₆₅ and monolayer WS₂, as the mean of 8 stacks", "method": "A stack is periodic, with one perfect trigonal prismatic sheet of 12 formula units between the two faces of a film of the insulator. The film was melted and quenched alone by the learned potential PET-MAD, with every mass set to 25 u, and four hydrogens on each face, which extra anions balance (two H₂O in an oxide). Restraints kept it within 21 Å, the anions apart, and each hydrogen on an anion near its face. That potential, with D3's dispersion, laid the sheet on the film and set the stack's height. Then r²SCAN+rVV10 relaxed its atoms for up to about eight steps at Γ, and r²SCAN at one other k-point lined up the sheet and the film's middle by the potentials at their atoms. The insulator's edges are medians over 6 cells of the glass alone, which PET-MAD quenched and r²SCAN relaxed. They are from PBE0 with 1/ε∞ of exact exchange, in one snapshot of PET-MAD's zero-point and 300 K vibrations. The sheet is cut from the 2H crystal, as r²SCAN+rVV10 relaxes that. Its edges are the free sheet's in HSE06, each moved as spin–orbit coupling moves r²SCAN's. The code is our DFT code, but for the crystal, the spin–orbit shifts and the glass's ε∞, which are VASP's. VASP is version 6.6.1, in our patched build r9 for the channel, and our patched build r10 for the permittivity. Stacks and cells of the glass are tested by their structures, with limits of our own, and those that fail are left out of the means. A stack fails if its film flew apart in the melt, if its film is polarised, if it holds a molecule of N₂, or if it partly crystallised. A cell of the glass fails for either of the last two reasons, and also counts as partly crystallised if neighbouring cations' bond-order vectors q₆ overlap by over 0.5 on average. One with a bond between two anions is also run in r²SCAN on 2×2×2 k-points, and fails unless it has a gap of at least 0.5 eV there. Any that fail several tests are counted under only one. The method's own check against measurements was made without these tests. A film counts as polarised if its ions' formal charges, such as −2 for O, add up to a dipole of over 15 e Å, or if its potential varies by over 1 eV with depth. That potential is r²SCAN's at the atoms, less the bulk glass's, averaged over each of six layers 3 Å deep, and without the part that the two surfaces share in the median of this design's films. PET-MAD gives forces in two ways, as the gradient of its energy and by a quicker direct prediction, which needn't agree with it. The glass alone was quenched with the gradient. The stacks, and the glasses in the method's own check against measurements, were quenched with the direct forces. The optical permittivity is from r²SCAN in VASP.", "check_against_measurements": {"summary": "This method failed its check, against 20 barriers for holes by photoemission on MoS₂ and WS₂ of one or more layers. A change of insulator was 1.31 eV off (root mean square), where 0.5 was allowed and predicting no change gives 1.28. The values were 1.0 eV off, and the worst, one each of TiO₂ and ZnO, 2.5 eV. Three changes of channel on silica were 0.95 eV off, against 0.57. Six conduction edges by internal photoemission were from 0.4 eV too low to 1.4 eV too high. These figures are from before hydrogen was tethered to the anions in the melt. The channel's gap, which the barrier for electrons subtracts, is unchecked, as are the density, the permittivity and the bonds.", "properties": {}}, "caveats": ["A stack has a gap if r²SCAN gives it over 0.3 eV at its one k-point. The others are averaged in, and the mean is unsound if they are the majority.", "By our own rule, a cell is partly crystallised if its cations' strongest Bragg peak is over half a perfect crystal's. Glassy ones have 0.15 to 0.4 of it, and some lie between.", "The hybrid's gaps of these glasses can miss those of real films by about 2 eV either way. Silica's is 9.9 eV against a measured 8.9 (Afanas'ev and Stesmans, 2000).", "The quick quench leaves defects in some films, such as molecules of water, or silicon with under four anions."], "caution": "Some of these results are doubtful; see the notes after them.", "against_photoemission": "This very pair wasn't compared. In the check's Al₂O₃ on monolayer WS₂, the barrier for holes is 0.32 eV above one group's measured value. This design may miss by another amount.", "percent_of_stacks_with_a_gap": 100.0, "channel_gap_ev": 2.09, "values": {"electron_barrier_ev": 1.948, "hole_barrier_ev": 3.808, "insulator_gap_ev": 7.846, "density_g_cm3": 2.523, "optical_permittivity": 2.377}, "standard_errors_of_sampling": {"electron_barrier_ev": 0.182, "hole_barrier_ev": 0.22, "insulator_gap_ev": 0.149, "density_g_cm3": 0.023, "optical_permittivity": 0.01}, "standard_deviation_between_stacks_ev": 0.49, "with_the_glass_edges_from": {"r2scan": {"electron_barrier_ev": 0.938, "hole_barrier_ev": 1.498}, "hse06": {"electron_barrier_ev": 1.181, "hole_barrier_ev": 2.35}, "dielectric_dependent_pbe0_at_rest": {"electron_barrier_ev": 2.092, "hole_barrier_ev": 3.912}}, "tests_of_the_structures": {"stacks": {"calculated": 16, "passed": 8, "polarised": 8}, "cells_of_the_glass": {"calculated": 6, "passed": 6}}, "estimate_for_four_sheets": {"how": "No such stack was calculated. Four free sheets' edges are placed by the potentials at their outermost sheet's atoms, in the monolayer's line-up. They are from a 6×6 k-mesh, which can widen the gap by about 0.1 eV.", "electron_barrier_ev": 1.983, "hole_barrier_ev": 4.189, "channel_gap_ev": 1.674}, "definitions": "The barrier for holes is the channel's valence edge less the insulator's, and that for electrons is the insulator's conduction edge less the channel's. By our own rule, the glass's valence edge passes over one filled level for every 20 anions, which in oxides usually puts it 0.2 to 0.7 eV under the highest, and with nitrogen can put it further. Its conduction edge passes over up to as many empty levels that are spread over fewer than ten atoms.", "notes_on_the_results": {"caveats": ["The barriers rest on the dipoles of the film's faces, which the potential and the assumed amount of hydrogen set, and the standard errors leave that out. The potential feels no long-range field, and nothing keeps a film unpolarised. So a stack's barriers are for the film's middle, between faces whose own can differ by up to 1 eV in the stacks that count. An insulator that is grown on a sheet may meet it quite differently, and its screening of the sheet's gap isn't included."]}, "run_times": ["r²SCAN and HSE06 on the channel in our DFT code, 2 runs (3 to 12 atoms): 22 to 28 s each on 16 vCPUs (AMD EPYC, Intel Xeon).", "melt and quench of the film with PET-MAD, 16 runs (147 atoms): 2,359 to 2,968 s each on 4 vCPUs (AMD EPYC).", "relaxation of the sheet on the film with PET-MAD and D3, 16 runs (183 atoms): 228 to 1,044 s each on 4 vCPUs (AMD EPYC, Intel Xeon).", "r²SCAN+rVV10 relaxation of the stack in our DFT code, 16 runs (183 atoms): 60 to 140 s each on 16 vCPUs (AMD EPYC, Intel Xeon).", "melt, quench and vibrations of the glass with PET-MAD, on its energy's gradient, 6 runs (122 atoms): 3,114 to 6,176 s each on 4 vCPUs (AMD EPYC, Intel Xeon).", "r²SCAN relaxation of the glass in our DFT code, 6 runs (122 atoms): 150 to 490 s each on 16 vCPUs (AMD EPYC, Intel Xeon).", "levels of the glass in our DFT code, once with HSE06 and twice with dielectric-dependent PBE0, 6 runs (122 atoms): 171 to 415 s each on 16 vCPUs (AMD EPYC, Intel Xeon)."]}